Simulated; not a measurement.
{"formula": "Ag3Sn4", "space_group": "C2/m", "property": "Bader charges", "method": {"name": "r²SCAN, with Bader's analysis of the density", "program": "our DFT code", "known_error": "In our tests on over 100 crystals, our DFT code's and VASP's mean charges of an element differed by 0.01 e in the median, and by about 0.3 e at most, in perchlorates, where our DFT code's match a calculation with all the electrons."}, "notes": ["Sites are numbered by element in the order of the structure's list, and are given only where an element's atoms differ by 0.05 e or more.", "A Bader charge is not an oxidation state: in a salt it's usually smaller, and in an alloy it also counts how the atoms share the space.", "Our own script averages the atoms' charges, and gives any maximum of the density on a bond between two like atoms of a non-metal or metalloid to those atoms.", "Electrons between the atoms, as in an electride, count as an atom's unless the density has a maximum there.", "The values leave out spin–orbit coupling.", "The remaining notes are on the crystal's structure and ground state.", "r²SCAN puts grey tin, the reference for Sn, about 0.1 eV per atom too far below white tin, the metal (against the real difference in Mehl et al., arXiv:2010.07168). So a metal's formation energy can be about 0.1 eV too high for each Sn atom, as our fit to measured intermetallics also finds, with a wide scatter. That changes its energy above the hull only where elemental Sn is a competing phase."], "structure": {"cell": {"a": 7.772, "b": 4.545, "c": 9.907, "beta": 105.33}, "sites": [["Ag", "2a", 0, 0, 0], ["Ag", "4i", 0.0952, 0, 0.2896], ["Sn", "4i", 0.2012, 0, 0.5952], ["Sn", "4i", 0.3801, 0, 0.1353]], "relaxed_in": "r²SCAN", "starting_structure": "a calculated one from the Alexandria database"}, "values": {"mean_charges_e": {"Ag": -0.34, "Sn": 0.26}, "charges_of_unlike_sites_e": {"Sn1": 0.22, "Sn2": 0.29}, "mean_basin_volumes_Å3": {"Ag": 21.0, "Sn": 26.4}}, "ground_state": {"method": "r²SCAN", "program": "our DFT code", "energy_above_hull_meV_per_atom": 112, "magnetic_order": "none"}, "notes_on_the_results": {"notes": ["The remaining notes are on the crystal's structure and ground state.", "The crystal's structure is within 0.1 Å of space group R-3m."]}, "run_times": {"this_property": ["Our DFT code, r²SCAN single point with Bader charges (7 atoms, 540 k-points): 6 s on 16 vCPUs (AMD EPYC)."]}}